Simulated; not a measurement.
{"material": "amorphous Zr₅₇Ti₃₁Nb₁₂ oxide", "family": "amorphous high-κ oxides", "design": {"base": "Zr", "second": "Ti", "second_percent": 31, "third": "Nb", "third_percent": 12, "fourth": null, "fourth_percent": 0, "nitrogen": 0}, "nominal_atomic_percent": {"Nb": 3.92, "O": 67.32, "Ti": 10.13, "Zr": 18.63}, "method": "The learned potential PET-MAD-S 1.6 cooled 6 melts of about 100 atoms (starting temperature 3500 to 3900 K) at 78 to 87 K/ps, with its pressure corrected to DFT's, to 45% of their starting temperature, and then to 300 K in a few ps. r²SCAN+rVV10 then relaxed each glass's atoms and volume at 0 K. Springs kept the hot anions from pairing. So fast a quench leaves more disorder than a real glass has, and the composition may really crystallise or unmix. VASP then calculated the cells in r²SCAN+rVV10 at one k-point, without spin. A cell counts as relaxed if no force is over 0.15 eV/Å. A learned potential proposes how the ions follow a strain or a field, and directions in which it slides are pinned. That can leave one cell's modulus a fifth too high. The moduli are Voigt's averages, an upper bound. Neighbours are counted within 1.32 times the cation's usual distance to its three nearest anions, and their means are over the cations. The mean bond length averages each kind of bond's median. The formation energy is from the elements' crystals and molecules, whose runs had their own cutoff and k-meshes, with no correction. The electrons' responses are plain r²SCAN's. The spectrum is of independent electrons on a finer mesh, with the empty bands raised by HSE06's shift. Tauc's line is fitted where α is 30,000 to 200,000 per cm, and no gap is given where it ends well below the cells' lowest transitions. The index is at 633 nm, from ε∞ in a finite field, with that spectrum's dispersion.", "check_against_measurements": {"summary": "Against measurements on dense films and bulk glasses of oxides and oxynitrides, this method's mean error, and its root-mean-square error in a change, were: density 1% low and 5% (45 cases); Young's modulus 18% low and 21% (29 cases); index 1% high and 3% (34 cases); dielectric constant κ 3% low and 37% (76 cases); Tauc gap 13% low and 23% (31 cases, and 1 with no value). Over amorphous materials of all sorts, they were 1% high and 2% for 50 bond lengths, and 1% high and 13% for 53 coordination numbers. No formation energy or thermal conductivity was compared.", "properties": {"density": {"bar": "met", "least_change_taken_as_resolved": "12%"}, "Young's modulus": {"bar": "missed, with an error in a change of 21% (23% among films), against a bar of 11% and 64% for predicting no change", "least_change_taken_as_resolved": "26%"}, "refractive index": {"bar": "missed, with an error in a change of 4.1% among films, against a bar of 3.5% and 19% for predicting no change", "least_change_taken_as_resolved": "7%"}, "dielectric constant κ": {"bar": "missed, with an error in a change of 37% (45% among films), against a bar of 15% and 90% for predicting no change", "least_change_taken_as_resolved": "57%"}, "Tauc gap": {"bar": "missed, with an error in a change of 23%, against a bar of 9% and 39% for predicting no change", "least_change_taken_as_resolved": "26%"}, "mean bond length": {"bar": "missed, with an error in a change of 2.7% among films, against a bar of 2% and 22% for predicting no change", "least_change_taken_as_resolved": "4%"}, "mean coordination number": {"bar": "missed, with an error in a change of 13% (15% among films), against a bar of 10% and 69% for predicting no change", "least_change_taken_as_resolved": "17%"}}}, "known_limit": "In the comparison with measurements, five of nine films with much La or Zr had a calculated κ of 1.6 to 1.8 times the measured one, though two of LaLuO₃ had a third too little. So a rise in κ that comes from adding either may not be real.", "density_g_per_cm3": {"mean": 4.929, "standard_error": 0.04, "cells": 6}, "youngs_modulus_gpa": {"mean": 124.586, "standard_error": 6.102, "cells": 5}, "refractive_index": {"mean": 2.259, "standard_error": 0.015, "cells": 4}, "static_dielectric_constant": {"mean": 25.327, "standard_error": 1.926, "cells": 4}, "tauc_gap_ev": {"mean": 4.316, "standard_error": 0.053, "cells": 4}, "mean_coordination": {"mean": 6.149, "standard_error": 0.065, "cells": 6}, "mean_bond_length_angstrom": {"mean": 2.065, "standard_error": 0.004, "cells": 6}, "formation_energy_ev_per_atom": {"mean": -3.441, "standard_error": 0.007, "cells": 6}, "reuss_lower_bound_on_youngs_modulus_gpa": 98.628, "neighbours": {"Nb": {"O": {"number": 6.083, "median_distance_angstrom": 2.005}}, "O": {"Nb": {"number": 0.363, "median_distance_angstrom": 2.005}, "Ti": {"number": 0.808, "median_distance_angstrom": 1.931}, "Zr": {"number": 1.811, "median_distance_angstrom": 2.137}}, "Ti": {"O": {"number": 5.417, "median_distance_angstrom": 1.931}}, "Zr": {"O": {"number": 6.559, "median_distance_angstrom": 2.137}}}, "spectrum": {"note": "Near and below the gap it includes the defect states that so fast a quench leaves.", "photon_energy_ev": [3.3, 3.8, 4.3, 4.8, 5.3, 5.8, 6.3, 6.8, 7.3], "epsilon_2": [0.0, 0.0, 0.054, 0.544, 1.997, 3.889, 4.959, 5.381, 5.798]}, "notes_on_the_results": {"remarks": ["Cell 4 gave no elastic constants. They came out unstable, which this method's noise can cause.", "HSE06's highest filled and lowest empty levels at Γ, which may be a defect's, lie 4.29, 3.86, 4.24, 4.28 eV apart in the cells. It puts the six levels on each side of the gap 1.19 eV further apart, on average, than r²SCAN does.", "Tauc's line is fitted to the cells' mean r²SCAN spectrum of independent electrons, raised by that much, where α is 30,000 to 200,000 cm⁻¹. α first reaches 10,000 cm⁻¹ at 4.45 eV and 100,000 cm⁻¹ at 5.05 eV.", "The cells' own indices are 2.289, 2.282, 2.233, 2.233, and those cells' mean density is 4.947 g/cm³."]}, "run_times": ["melt and quench on the learned potential PET-MAD-S 1.6 (with VASP's single points, to correct its pressure), 6 runs (98 to 101 atoms): 2,996 to 5,809 s each on 4 vCPUs (AMD EPYC, Intel Xeon).", "r²SCAN+rVV10 relaxation in VASP, 6 runs (98 to 101 atoms): 485 to 1,724 s each on 16 vCPUs (AMD EPYC, Intel Xeon).", "r²SCAN response to a field in VASP, 4 runs (98 to 101 atoms): 1,988 to 2,837 s each on 16 vCPUs (AMD EPYC).", "r²SCAN+rVV10 force constants in VASP, 4 runs (98 to 101 atoms): 619 to 797 s each on 16 vCPUs (AMD EPYC).", "r²SCAN+rVV10 elastic constants in VASP, 5 runs (98 to 101 atoms): 817 to 2,088 s each on 16 vCPUs (AMD EPYC, Intel Xeon).", "HSE06 levels in VASP, 4 runs (98 to 101 atoms): 254 to 432 s each on 16 vCPUs (AMD EPYC, Intel Xeon).", "r²SCAN optical spectrum in VASP, 4 runs (98 to 101 atoms): 514 to 1,317 s each on 16 vCPUs (AMD EPYC).", "r²SCAN+rVV10 elastic constants in VASP, with no result: 1,361 s on 16 vCPUs (AMD EPYC)."]}